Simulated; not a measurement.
{"formula": "Y6AgGe2S14", "space_group": "P1", "property": "orbital make-up of the electronic states", "method": {"name": "r²SCAN, with Löwdin's projections of the states", "program": "our DFT code", "known_error": "In our tests on 61 crystals, our DFT code and VASP agreed within 0.05 eV on a centre and 1 point on a share nine times in ten, but another choice of orbitals often changes a share by 10 to 60% of itself, and typically moves a centre by 0.1 eV, or by 0.3 for an early metal's d and 0.7 for a metal's p."}, "notes": ["Our DFT code projects the states on free atoms' orbitals, made orthogonal by Löwdin's method, and our own script averages over energy, so counts and shares are approximate.", "A shell's centre is the mean energy of the middle 80% of its filled states, over all its element's atoms, and its marks are the means around their 10% and 90% points. Its count includes its share of the bonds, so a formally empty shell has one too.", "Energies are from the valence-band top, and states are counted down to −12 eV, or −17 for Y 4d, Ge 4s, Ge 4p and S 3p. A shell may have gaps between its marks, so its centre is a mean and needn't be a level. Weight in a distant band can pull a mark far out, and the centre too.", "The shares of the highest filled and the lowest empty state are means over any states that are degenerate with them. Those within 0.3 eV can differ, since a flatter band nearby can outweigh that state.", "The rest of the states lies in shells that aren't named, such as most elements' outer s, or in no orbital, as between the atoms. Most metals' empty p shells aren't projected on, so their neighbours' counts and shares take in part of that weight.", "The d shell of Y is wide enough to take in part of the neighbours' states, so its weight in the filled states can be too high.", "The remaining notes are on the crystal's structure and ground state.", "r²SCAN can choose the wrong magnetic order, or give one to a crystal that really has none."], "caution": "The crystal's structure or ground state is in some doubt; see the notes after the results.", "values": {"filled_shells": {"Ag 4d": {"electrons_per_atom": 9.6, "centre_eV": -4.15, "lower_mark_eV": -5.0, "upper_mark_eV": -1.8}, "Y 4d": {"electrons_per_atom": 1.7, "centre_eV": null, "lower_mark_eV": null, "upper_mark_eV": -1.2}, "Ge 4s": {"electrons_per_atom": 1.2, "centre_eV": -10.35, "lower_mark_eV": -14.5, "upper_mark_eV": -6.3}, "Ge 4p": {"electrons_per_atom": 2.2, "centre_eV": null, "lower_mark_eV": null, "upper_mark_eV": -2.7}, "S 3p": {"electrons_per_atom": 4.7, "centre_eV": -2.59, "lower_mark_eV": -4.9, "upper_mark_eV": -0.9}}, "shares_within_0.3_eV_of_the_valence_band_top_percent": {"S 3p": 76, "Ag 4d": 15, "Y 4d": 6, "the rest": 3}, "shares_within_0.3_eV_of_the_conduction_band_bottom_percent": {"S 3p": 69, "Ag 4d": 19, "Y 4d": 7, "the rest": 4}, "shares_of_the_highest_filled_state_percent": {"S 3p": 77, "Ag 4d": 14, "Y 4d": 6, "the rest": 3}, "shares_of_the_lowest_empty_state_percent": {"S 3p": 68, "Ag 4d": 19, "Y 4d": 7, "Ge 4s": 1, "the rest": 5}}, "structure": {"cell": {"a": 5.81, "b": 9.755, "c": 9.868, "alpha": 60.74, "beta": 89.52, "gamma": 89.94}, "sites": [["Ag", "1a", 0, 0, 0], ["Y", "1a", 0.2899, 0.6461, 0.1331], ["Y", "1a", 0.2934, 0.1322, 0.219], ["Y", "1a", 0.2959, 0.2247, 0.6342], ["Y", "1a", 0.7895, 0.3577, 0.8617], ["Y", "1a", 0.7907, 0.8687, 0.7747], ["Y", "1a", 0.7949, 0.7736, 0.3613], ["Ge", "1a", 0.3698, 0.6699, 0.6651], ["Ge", "1a", 0.876, 0.3319, 0.3313], ["S", "1a", 0.0352, 0.4809, 0.4182], ["S", "1a", 0.0361, 0.0973, 0.4743], ["S", "1a", 0.0364, 0.4204, 0.098], ["S", "1a", 0.2395, 0.2525, 0.8964], ["S", "1a", 0.2399, 0.9029, 0.8441], ["S", "1a", 0.2553, 0.8354, 0.2686], ["S", "1a", 0.4995, 0.3366, 0.3256], ["S", "1a", 0.5268, 0.5812, 0.8986], ["S", "1a", 0.5319, 0.5182, 0.5818], ["S", "1a", 0.5319, 0.9047, 0.5221], ["S", "1a", 0.7441, 0.1652, 0.7287], ["S", "1a", 0.7587, 0.0959, 0.1561], ["S", "1a", 0.7621, 0.7456, 0.0959], ["S", "1a", 0.9937, 0.6654, 0.6683]], "relaxed_in": "r²SCAN", "starting_structure": "a calculated one from the Materials Project"}, "ground_state": {"method": "r²SCAN", "program": "our DFT code", "energy_above_hull_meV_per_atom": 24, "magnetic_order": "antiferromagnetic"}, "notes_on_the_results": {"notes": ["Part of Y 4d lies far down, among the s bands, which pull its lower mark down to −12.1 eV, and can pull its centre too, which comes out at −3.76 eV, so neither is given as a value.", "Part of Ge 4p lies far down, among the s bands, which pull its lower mark down to −12.9 eV, and can pull its centre too, which comes out at −6.88 eV, so neither is given as a value.", "The remaining notes are on the crystal's structure and ground state.", "The crystal's relaxation began in space group P3 with 23 atoms in the primitive cell, and didn't keep that symmetry.", "In r²SCAN, a gap as narrow as this crystal's is often half the real one, or less."]}, "run_times": {"this_property": ["Our DFT code, r²SCAN single point with density of states (46 atoms, 45 k-points, 240-point k-mesh for the density of states, spin-polarised): 23 min on 16 vCPUs (AMD EPYC)."]}}